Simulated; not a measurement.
{"reaction": "[Ti(OH)₄(H₂O)₂] + C₆H₆O₂ ⇌ [Ti(C₆H₄O₂)(OH)₂(H₂O)₂] + 2 H₂O", "what": "Exchange of hydroxide, oxide or water for C₆H₆O₂, to give Ti(IV) with 1 × catecholate, at a net charge of 0", "ligand": {"name": "catecholate", "as_a_neutral_molecule": "C₆H₆O₂", "SMILES_without_its_movable_protons,_and_with_its_donors_numbered": "[O-:1]c1ccccc1[O-:2]"}, "about": "An equilibrium in water at 25 °C and infinite dilution, of the sort that decides what wet etches, cleans and polishes dissolve and keep in solution. A complex here has one central atom, and is given in its lowest form found, with whatever number of bound waters that has. Ions and ligands are crossed to fill series, so many of these species would really precipitate, polymerise or react further, or form too slowly to be seen, and none of that is considered.", "series": ["Exchange of hydroxide, oxide or water for C₆H₆O₂, to give M(IV) with 1 × catecholate, at a net charge of 0", "Exchange of hydroxide, oxide or water for L, with a charge of 0, to give Ti(IV) with 1 × L, at a net charge of 0", "Exchange of hydroxide, oxide or water for C₆H₆O₂, to give Ti(IV) with n × catecholate, at a net charge of 0", "Exchange of hydroxide, oxide or water for C₆H₆O₂, to give Ti(IV) with 1 × catecholate, at a net charge of q"], "method": {"solvent": "There are two models of the water, both inside a continuum. The fuller one gives each solute 12 explicit outer waters, beyond any that are bound to its centre. The other has no outer waters. The continuum has no hydrogen bonds, and hydrates small or highly charged ions too weakly, so without outer waters a reaction that neutralises charge is often too favourable by many powers of ten.", "structures": "The learned potential OrbMol-v2, with a cheap continuum and corrections from DFT, searched the number of bound waters, the donors, the protons' places, the shape and the conformation. The lowest forms were then relaxed in B3LYP-D4 by PySCF, in C-PCM water with SMD's radii, with def2-SVP on H to F, def2-TZVP on heavier atoms (less the main groups' f functions), and diffuse functions on N, chalcogens and halogens. They were ranked by their free energy in ωB97M-V, the main method, less 8 kJ/mol for each bound water, which is our estimate of its gain from outer waters. The lowest was given outer waters, as were any close second and any likely form with one or two more bound waters, which may last only among outer ones. The lowest of those was then taken, by that method and the potential's vibrations, or by DFT's own where those were in doubt. It's used in every method. The model with no outer waters uses the form from which that cluster was begun, which needn't be its own lowest. Except under its clusters, a species is described below as it is with no outer waters.", "outer_waters": "The learned potential searched about 250 arrangements of the outer waters on that form, and B3LYP-D4 relaxed the whole of the likeliest cluster in which the solute keeps its protons and ligands. Its vibrations are from one-sided differences of DFT's forces, less the potential's estimate of their anharmonic error. A solute X has the chemical potential of X(H₂O)₁₂, less that of (H₂O)₁₂ at a twelfth of the liquid's concentration. One minimum so stands for the liquid's many arrangements. Bound waters may come off as it relaxes, which leaves more than 12 outer ones, and those further ones are subtracted at water's own chemical potential. The solute's conformation isn't searched again among the waters, so it may keep an inner hydrogen bond that they would really open. A free ligand, or an ion with only water's ligands, usually has the mean of two or three independent searches. Any CCSD(T) value with outer waters is ωB97M-V's, plus what CCSD(T) changes in the reaction without them, in which each proton is for this counted as H₃O⁺ less H₂O. There is none if a species has another form among the waters.", "free_energies": "All methods share the terms for nuclear motion: a rigid rotor with B3LYP-D4's unscaled harmonic vibrations, from differences of its forces, with Grimme's free-rotor entropy for modes under about 100 cm⁻¹. Small imaginary wavenumbers, which waters' nearly free turns often give, count as real. The terms include the spin's multiplicity and the symmetry number, which for a complex and its clusters is that of its donors on the nearest ideal polyhedron, halved if it's chiral and its ligand isn't. A linear complex has the whole molecule's, if that is larger. Other forms, conformers and orbital degeneracy aren't counted. Solutes are at 1 mol/L, and water is the pure liquid.", "stand_ins": "So it searched again, with a closed-shell element standing in for the centre, for the outer waters of [Ti(OH)₄(H₂O)₂], and for the outer waters of [Ti(C₆H₄O₂)(OH)₂(H₂O)₂]. DFT relaxed both results with the real element, and the second was taken if it was clearly lower or a new form.", "energies": "Final energies are single points by PySCF, in the def2-TZVPD basis with density fitting, in SMD's continuum of water at 25 °C, with SMD18's radii for Br and I and at least 2 Å for each metal. Elements past Kr have def2's scalar-relativistic core potentials, and there is no other relativity, no spin–orbit coupling and no counterpoise correction. The second continuum is C-PCM, with 1.2 times the van der Waals radii (1.32 Å for H, and at least 2.4 Å for metals) and no surface tensions. The values in a vacuum are on the same structures. There most ions with two or more negative charges don't bind their last electrons, which only the basis holds in. CCSD(T) is a composite estimate of its basis limit in a vacuum, with ωB97M-V's solvation energy added: Hartree–Fock in quadruple zeta, MP2's correlation extrapolated from triple and quadruple zeta (both by PySCF), and Psi4's DLPNO-CCSD(T) less its local MP2 in triple zeta, with its normal cut-offs, but for a tight one on pairs and looser ones on triples. The bases are jun-cc-pV(n+d)Z for H, B to F and Al to Cl, cc-pwCVnZ for the d block, and aug-cc-pwCVnZ less its highest diffuse shell for the heavier p block, with core potentials from Cu on. The d block's outer cores and the heavier p block's d shells are correlated, and other cores are frozen. On 14 small reactions of ours, the local approximation was 0.014 eV (0.6% of their mean size) from canonical CCSD(T) on average, and at most 0.04 eV (3%), and bound every complex a little too weakly. The local approximation can err more for a metal's oxo ions than for other species. On seven such reactions it was within 0.04 eV of canonical CCSD(T) for four, and off by 1.0, 2.2 and 2.3 powers of ten for the rest, the last being for HMnO₄'s pKa with no outer waters, which it puts at −2.0 against the canonical −4.3 (about 50% off).", "water": "With outer waters, a water molecule's chemical potential is the step from (H₂O)₁₂ to (H₂O)₁₃, by the means of about 16 searches of each. Without them, it's that of one molecule in the continuum, at 55.34 mol/L.", "properties": "Charges, spins and Wiberg's bond orders are of ωB97M-V's orbitals in SMD, in intrinsic atomic orbitals that are built on the free atoms' Hartree–Fock orbitals. The frontier levels are that calculation's too, where the lowest empty one is often a diffuse state, and the dipole is about the centre of mass.", "tests": "Of 464 species that were searched again with twice the starts, 13 came out over 14 kJ/mol lower with outer waters, which is 2.5 powers of ten in a constant, and 13 as much higher. The largest fall was 25 kJ/mol. Of 925 searches of outer waters on ions that had several, 1 ended over 25 kJ/mol above their middle one, or the lower of two. Such a stray is left out, but wouldn't be noticed in a complex with a ligand, which nearly always has only one. In 189 reactions with no outer waters, ωB97M-V/def2-QZVPPD was 2.9 kJ/mol from the main method on average (4.2% of their free energies' mean size). In 189 reactions with no outer waters, ωB97M-V by Psi4 was 0.9 kJ/mol from the main method on average (1.3% of their free energies' mean size).", "runs": "The runs below include those on rival forms, whose warnings needn't apply to the forms that are used."}, "results": [{"model": "with 12 outer waters", "equation": "[Ti(OH)₄(H₂O)₂] + C₆H₆O₂ ⇌ [Ti(C₆H₄O₂)(OH)₂(H₂O)₂] + 2 H₂O", "known_error": "We found too few measured constants of this sort to check it. As a rough guide, this is the check of our binding constants. Against 553 binding constants that were measured, or follow from measured constants, ωB97M-V's values with 12 outer waters were 2.5 powers of ten off on average (50% of their mean size), with a mean error of +1.8.", "scatter": "Independent searches of one solute's outer waters scatter by about 6 kJ/mol, which here is a standard deviation of about 1.4 in the value.", "log₁₀ K of exchange": {"ωB97M-V": 6.3, "PBE0-D3(BJ)": 8.6, "r²SCAN-D4": 7.6, "CCSD(T)": 8.9}, "agreement": "The 4 methods agree in sign, and span 2.6, or 41% of ωB97M-V's value. They share the structures and the model of the water, whose errors aren't in that spread."}, {"model": "with no outer waters", "equation": "[Ti(OH)₄(H₂O)₂] + C₆H₆O₂ ⇌ [Ti(C₆H₄O₂)(OH)₂(H₂O)₂] + 2 H₂O", "known_error": "We found too few measured constants of this sort to check it. As a rough guide, this is the check of our binding constants. Against 553 binding constants that were measured, or follow from measured constants, ωB97M-V's values with no outer waters were 9.3 powers of ten off on average (185% of their mean size), with a mean error of +9.3.", "log₁₀ K of exchange": {"ωB97M-V": 6.4, "PBE0-D3(BJ)": 7.4, "r²SCAN-D4": 7.7, "LC-ωPBE-D3(BJ)": 7.0, "CCSD(T)": 9.0}, "agreement": "The 5 methods agree in sign, and span 2.6, or 41% of ωB97M-V's value. They share the structures and the model of the water, whose errors aren't in that spread.", "in_another_continuum": {"ωB97M-V in C-PCM": 5.9}}], "free_energy's_parts_kJ_per_mol": {"ωB97M-V energy in a vacuum": -4.3, "ωB97M-V SMD solvation": -27.8, "B3LYP-D4 nuclear motion, with spin and symmetry": -4.3, "total with no outer waters": -36.4, "ωB97M-V change to the model with outer waters": 0.5, "total with 12 outer waters": -35.9}, "species": [{"species": "[Ti(OH)₄(H₂O)₂]", "spin": "singlet", "coordination_number": 6, "shape": "distorted octahedral", "opposite_each_other": ["H₂O and OH", "H₂O and OH", "OH and OH"], "bonds_to_the_centre": [{"donor": "OH", "B3LYP-D4_lengths_Å": [1.843, 1.851, 1.873, 1.9], "ωB97M-V_bond_orders": [0.96, 0.92, 0.86, 0.77]}, {"donor": "H₂O", "B3LYP-D4_lengths_Å": [2.32, 2.424], "ωB97M-V_bond_orders": [0.22, 0.17]}], "ωB97M-V_charges_e": {"Ti": 1.49, "OH, on average": -0.43, "H₂O, on average": 0.12}, "most_positive_proton": {"on": "O", "ωB97M-V_charge_e": 0.427, "B3LYP-D4_bond_length_Å": 0.97}, "ωB97M-V_levels_eV": {"highest filled": -10.737, "lowest empty": 0.595}, "ωB97M-V_dipole_D": 10.85, "ωB97M-V_SMD_solvation_energy_kJ_per_mol": -156.3, "CCSD_T1_diagnostic": 0.0224, "B3LYP-D4_zero_point_energy_kJ_per_mol": 260.5, "symmetry_number": 2, "searched": {"relaxations by the learned potential": 264, "constitutions ranked by DFT": 17, "forms that DFT began to relax": 7}, "other_forms": [{"form": "[Ti(OH)₄]", "spin": "singlet", "shape": "tetrahedral", "donors": {"OH": 4}, "free_energy_above_it_with_no_outer_waters_kJ_per_mol": {"ωB97M-V": -23.2, "PBE0-D3(BJ)": -31.7, "r²SCAN-D4": -17.3, "LC-ωPBE-D3(BJ)": -33.4}}, {"form": "[Ti(OH)₄(H₂O)]", "spin": "singlet", "shape": "trigonal bipyramidal", "donors": {"OH": 4, "H₂O": 1}, "free_energy_above_it_with_no_outer_waters_kJ_per_mol": {"ωB97M-V": -15.1, "PBE0-D3(BJ)": -18.9, "r²SCAN-D4": -11.7, "LC-ωPBE-D3(BJ)": -19.8}}], "forms_compared_with_outer_waters": {"about": "Each is from its own search, and as DFT left it. Their free energies are by ωB97M-V and the learned potential's vibrations, and are unsure by about 10 kJ/mol. ", "forms": [{"form": "[Ti(OH)₄(H₂O)₂]", "spin": "singlet", "shape": "octahedral", "donors": {"OH": 4, "H₂O": 2}, "free_energy_kJ_per_mol": 0}, {"form": "[Ti(OH)₄(H₂O)]", "spin": "singlet", "shape": "trigonal bipyramidal", "donors": {"OH": 4, "H₂O": 1}, "free_energy_kJ_per_mol": 0}, {"form": "[Ti(OH)₄]", "spin": "singlet", "shape": "tetrahedral", "donors": {"OH": 4}, "free_energy_kJ_per_mol": 4}]}, "its_clusters_with_outer_waters": [{"hydrogen_bonds_given_to_the_outer_waters": 8, "hydrogen_bonds_taken_from_them": 6, "ωB97M-V_charge_on_them_e": 0.03, "B3LYP-D4_bonds_to_the_centre_Å": {"OH": [1.845, 1.846, 1.859, 1.969], "H₂O": [2.232, 2.536]}, "ωB97M-V_chemical_potential_less_that_with_no_outer_waters_kJ_per_mol": 7.1}, {"hydrogen_bonds_given_to_the_outer_waters": 6, "hydrogen_bonds_taken_from_them": 6, "ωB97M-V_charge_on_them_e": 0.01, "B3LYP-D4_bonds_to_the_centre_Å": {"OH": [1.823, 1.834, 1.872, 1.958], "H₂O": [2.372, 2.415]}, "ωB97M-V_chemical_potential_less_that_with_no_outer_waters_kJ_per_mol": -1.8}]}, {"species": "C₆H₆O₂", "spin": "singlet", "the_ligands'_movable_protons_are_on": {"phenolic O": 2}, "most_positive_proton": {"on": "O", "ωB97M-V_charge_e": 0.426, "B3LYP-D4_bond_length_Å": 0.97}, "ωB97M-V_most_negative_donor's_charge_e": -0.57, "ωB97M-V_levels_eV": {"highest filled": -8.312, "lowest empty": 1.026}, "ωB97M-V_dipole_D": 3.54, "ωB97M-V_SMD_solvation_energy_kJ_per_mol": -33.1, "CCSD_T1_diagnostic": 0.0114, "B3LYP-D4_zero_point_energy_kJ_per_mol": 284.4, "symmetry_number": 1, "searched": {"relaxations by the learned potential": 132, "constitutions ranked by DFT": 1, "forms that DFT began to relax": 2}, "its_clusters_with_outer_waters": [{"hydrogen_bonds_given_to_the_outer_waters": 2, "hydrogen_bonds_taken_from_them": 3, "ωB97M-V_charge_on_them_e": 0.05, "ωB97M-V_chemical_potential_less_that_with_no_outer_waters_kJ_per_mol": 5.6}, {"hydrogen_bonds_given_to_the_outer_waters": 2, "hydrogen_bonds_taken_from_them": 3, "ωB97M-V_charge_on_them_e": 0.03, "ωB97M-V_chemical_potential_less_that_with_no_outer_waters_kJ_per_mol": 10.7}, {"hydrogen_bonds_given_to_the_outer_waters": 2, "hydrogen_bonds_taken_from_them": 3, "ωB97M-V_charge_on_them_e": 0.04, "ωB97M-V_chemical_potential_less_that_with_no_outer_waters_kJ_per_mol": 4.7}]}, {"species": "[Ti(C₆H₄O₂)(OH)₂(H₂O)₂]", "spin": "singlet", "coordination_number": 6, "shape": "distorted octahedral", "opposite_each_other": ["H₂O and OH", "H₂O and phenolic O of C₆H₄O₂", "OH and phenolic O of C₆H₄O₂"], "bonds_to_the_centre": [{"donor": "phenolic O of C₆H₄O₂", "B3LYP-D4_lengths_Å": [1.919, 1.969], "ωB97M-V_bond_orders": [0.75, 0.62]}, {"donor": "OH", "B3LYP-D4_lengths_Å": [1.841, 1.847], "ωB97M-V_bond_orders": [0.96, 0.96]}, {"donor": "H₂O", "B3LYP-D4_lengths_Å": [2.168, 2.23], "ωB97M-V_bond_orders": [0.3, 0.25]}], "ωB97M-V_charges_e": {"Ti": 1.49, "C₆H₄O₂": -1.06, "H₂O, on average": 0.17, "OH, on average": -0.38}, "most_positive_proton": {"on": "O", "ωB97M-V_charge_e": 0.442, "B3LYP-D4_bond_length_Å": 0.971}, "ωB97M-V_levels_eV": {"highest filled": -7.813, "lowest empty": 0.484}, "ωB97M-V_dipole_D": 11.35, "ωB97M-V_SMD_solvation_energy_kJ_per_mol": -155.6, "CCSD_T1_diagnostic": 0.0225, "B3LYP-D4_zero_point_energy_kJ_per_mol": 425.3, "symmetry_number": 0.5, "searched": {"relaxations by the learned potential": 528, "constitutions ranked by DFT": 81, "forms that DFT began to relax": 11}, "other_forms": [{"form": "[Ti(C₆H₄O₂)(OH)₂(H₂O)]", "spin": "singlet", "shape": "trigonal bipyramidal", "donors": {"phenolic O of C₆H₄O₂": 2, "OH": 2, "H₂O": 1}, "free_energy_above_it_with_no_outer_waters_kJ_per_mol": {"ωB97M-V": 4.0, "PBE0-D3(BJ)": 0.2, "r²SCAN-D4": 7.8, "LC-ωPBE-D3(BJ)": -1.0}}], "B3LYP-D4_harmonic_wavenumbers_cm⁻¹": "49 85 95 119 151 176 181 189 198 207 226 233 255 264 271 316 332 347 359 374 422 450 462 520 542 564 570 578 605 627 638 662 666 758 765 830 873 878 949 993 1032 1106 1144 1221 1280 1288 1376 1480 1502 1564 1582 1626 1629 3174 3182 3190 3197 3744 3750 3789 3814 3820 3831", "B3LYP-D4_atoms_Å": "Ti 0.000 0.000 0.000; O -0.629 0.774 1.697; C -1.658 1.631 1.604; C -2.252 2.325 2.660; C -3.333 3.181 2.386; C -3.807 3.341 1.079; C -3.209 2.649 0.011; C -2.138 1.799 0.281; O -1.456 1.079 -0.633; H -1.876 2.195 3.677; H -3.807 3.726 3.207; H -4.648 4.011 0.881; H -3.568 2.767 -1.014; O 1.331 1.786 0.117; O 1.660 -0.783 1.153; O 0.765 -0.178 -1.672; O -0.746 -1.679 0.131; H 2.212 1.746 -0.289; H 1.451 2.187 0.993; H 1.460 -1.532 1.739; H 2.195 -0.163 1.675; H 1.108 0.506 -2.265; H -1.431 -1.868 0.791", "its_clusters_with_outer_waters": [{"hydrogen_bonds_given_to_the_outer_waters": 6, "hydrogen_bonds_taken_from_them": 5, "ωB97M-V_charge_on_them_e": 0.12, "B3LYP-D4_bonds_to_the_centre_Å": {"phenolic O of C₆H₄O₂": [1.946, 1.993], "OH": [1.83, 1.851], "H₂O": [2.121, 2.249]}, "ωB97M-V_chemical_potential_less_that_with_no_outer_waters_kJ_per_mol": -7.9}], "the_first_cluster's_B3LYP-D4_atoms_Å": "Ti 0.000 0.000 0.000; O -0.604 0.813 1.717; C -1.484 1.826 1.602; C -2.010 2.573 2.658; C -2.929 3.598 2.376; C -3.312 3.871 1.059; C -2.785 3.123 -0.008; C -1.873 2.106 0.271; O -1.283 1.312 -0.648; H -1.707 2.352 3.684; H -3.345 4.186 3.198; H -4.026 4.672 0.852; H -3.075 3.327 -1.041; O 1.458 1.707 0.136; O 1.471 -0.979 1.172; O 0.731 -0.244 -1.683; O -1.010 -1.525 0.064; H 1.922 1.884 -0.716; H 2.139 1.624 0.837; H 1.910 -1.783 0.759; H 2.183 -0.405 1.557; H 1.246 0.466 -2.131; H -1.495 -1.776 0.901; O 2.225 1.942 -2.459; H 3.094 1.931 -2.886; H 1.674 2.617 -2.938; O 0.367 -1.951 3.589; H 0.786 -1.707 2.734; H 0.823 -2.755 3.878; O 2.505 -3.132 0.050; H 3.392 -3.424 0.304; H 2.540 -2.914 -0.925; O 0.883 0.839 4.008; H 0.307 0.895 3.203; H 0.827 -0.111 4.226; O 2.970 0.932 2.301; H 3.872 0.921 2.654; H 2.348 0.969 3.076; O -1.603 1.911 -3.263; H -1.509 1.663 -2.307; H -1.409 1.096 -3.750; O 0.470 3.652 -3.587; H -0.316 3.047 -3.536; H 0.587 3.840 -4.530; O 0.225 -4.286 -3.065; H 0.516 -5.183 -3.287; H 0.032 -4.308 -2.095; O 2.221 -2.408 -2.512; H 1.662 -1.634 -2.260; H 1.576 -3.083 -2.825; O -1.864 -5.035 1.557; H -1.403 -5.586 2.208; H -1.176 -4.797 0.887; O -0.123 -4.066 -0.343; H 0.816 -3.990 -0.078; H -0.449 -3.132 -0.275; O -2.118 -2.379 2.370; H -1.308 -2.246 2.911; H -2.111 -3.343 2.163"}], "run_times": ["a search by a learned potential (OrbMol-v2, with a cheap continuum), with single points by B3LYP-D4 in C-PCM water in PySCF, 4 runs (3 to 26 atoms): 18 to 668 s each on 8 vCPUs (AMD EPYC).", "relaxation of the likeliest forms by B3LYP-D4 in C-PCM water, in PySCF, 4 runs (15 to 26 atoms): 50 to 996 s each on 8 vCPUs (AMD EPYC, Intel Xeon).", "a search by a learned potential (OrbMol-v2, with a cheap continuum), with single points and forces by B3LYP-D4 in C-PCM water in PySCF, 3 runs (18 to 29 atoms): 146 to 1,288 s each on 8 vCPUs (AMD EPYC, Intel Xeon).", "relaxation of the likeliest forms by B3LYP-D4 in C-PCM water, in PySCF, 2 runs (3 to 14 atoms): 17 to 51 s each on 4 vCPUs (AMD EPYC).", "vibrations by B3LYP-D4 in C-PCM water, in PySCF, 4 runs (3 to 14 atoms): 5 to 366 s each on 4 vCPUs (AMD EPYC).", "def2-TZVPD single points in PySCF, in four functionals in SMD water, and in ωB97M-V also in C-PCM and a vacuum, 12 runs (3 to 23 atoms): 11 to 2,069 s each on 4 vCPUs (AMD EPYC).", "vibrations by B3LYP-D4 in C-PCM water, in PySCF, 3 runs (15 to 23 atoms): 216 to 761 s each on 16 vCPUs (AMD EPYC).", "a search for forms with more bound waters by a learned potential (OrbMol-v2, with a cheap continuum), with single points by B3LYP-D4 in C-PCM water in PySCF, 2 runs (18 to 26 atoms): 66 to 119 s each on 8 vCPUs (AMD EPYC, Intel Xeon).", "a search of outer waters by a learned potential (OrbMol-v2, with a cheap continuum), 12 runs (45 to 59 atoms): 400 to 1,342 s each on 32 vCPUs (AMD EPYC, Intel Xeon).", "relaxation with outer waters by B3LYP-D4 in C-PCM water, in PySCF, 21 runs (45 to 59 atoms): 397 to 1,280 s each on 16 vCPUs (AMD EPYC, Intel Xeon).", "a search of outer waters by a learned potential (OrbMol-v2, with a cheap continuum), with a closed-shell stand-in for the centre, 9 runs (45 to 59 atoms): 612 to 1,769 s each on 32 vCPUs (AMD EPYC, Intel Xeon).", "def2-TZVPD single points in PySCF, in three functionals in SMD water, 11 runs (45 to 51 atoms): 753 to 1,201 s each on 16 vCPUs (AMD EPYC, Intel Xeon).", "vibrations with outer waters by B3LYP-D4 in C-PCM water, in PySCF, 13 runs (50 to 59 atoms): 1,084 to 3,285 s each on 32 vCPUs (AMD EPYC, Intel Xeon).", "def2-TZVPD single points in PySCF, in four functionals in SMD water, and in ωB97M-V also in C-PCM and a vacuum (26 atoms): 741 s on 8 vCPUs (AMD EPYC).", "def2-TZVPD single points in PySCF, in three functionals in SMD water (59 atoms): 1,283 s on 32 vCPUs (AMD EPYC)."]}